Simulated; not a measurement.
{"subject": "Diffusion of Sb along the Σ5 (210)[001] symmetric tilt boundary of Mo (bcc)", "series": ["Solutes and the host's own atoms diffusing along the Σ5 (210)[001] symmetric tilt boundary of Mo (bcc), in which the moving element changes", "Diffusion of Sb along grain boundaries of Mo (bcc), in which the boundary changes", "Diffusion of Sb along the Σ5 (210)[001] symmetric tilt boundary of metals, in which the host changes"], "method": "Plane-wave PAW r²SCAN, at a cutoff of 450 eV, with no spin–orbit coupling, zero-point energy, tunnelling or entropy. The periodic cell has 146 sites and one defect, 7.0 Å from its images. Its size is fixed, as are the atoms at its second boundary, 13.1 Å away. The perfect crystal's cell has 128 sites, and meshes that are about as dense. A learned potential proposed the defect's forms and the hops between them, some of several atoms at once, within about 4.5 Å of the boundary. An optimiser of ours then relaxed on r²SCAN's forces the forms that might be lowest, and the forms and saddles of the lowest routes, aiming at 0.03 eV/Å, on 4 k-points and with a Gaussian smearing of 0.25 eV. Those runs had no spin. It passed by those of the host's hops that the potential, corrected by the case's DFT results, put about 0.3 eV or more under their route's top. For some lesser hop it found only a path that stays under the route's top, and no saddle. Hops in which atoms pass from site to site in a ring round the cell were left out. Each relaxed hop was traced from end to end, in steps that move no atom by more than about 1 Å, so a short one may have no points but its ends and its top. No frequencies were calculated. Each energy is a single point on 24 k-points, with a search for lower electronic states, extrapolated from a smearing of 0.15 eV. There the program solves a few k-points and interpolates to the rest, and the search's trials take a coarser mesh. The other methods are such single points on r²SCAN's deciding structures, on 24 k-points, scaled to their own volume of Mo: PBEsol (300 eV, lengths × 0.9932) and RPBE (300 eV, lengths × 1.008). Lengths, charges and moments are r²SCAN's. A route is a chain of hops that carries Sb on without end, at least partly along the named direction, and its migration barrier is its highest point over that defect's lowest form. A guest and its vacancy or extra atom travel together, within about half the cell's width, so routes on which they part are left out. Each activation energy counts from the lowest state in its own cell, so where the boundary binds the mover it can have a higher one than the crystal and still carry more. An activation energy adds the cost of forming that defect from the lowest state of Sb in the same cell, with the host's atoms taken from or given to the perfect crystal.", "known_errors": "In random cases without a gap, a second search, twice as hard and on another potential, changed the easiest direction's value by 0.03 eV on average (2% of the mean value), and by over 0.1 eV in 4 of 32, and the other direction's by 0.02 eV on average (1% of the mean value), and by over 0.1 eV in 3 of 32. In tests, mostly of metals' grain boundaries, a new search in a cell of about twice the area changed the easiest direction's value by 0.15 eV on average (8% of the mean value), and by over 0.1 eV in 7 of 12, and the other direction's by 0.13 eV on average (6% of the mean value), and by over 0.1 eV in 3 of 11. One ordered boundary or interface at 0 K isn't a real one, which is more disordered and has many routes.", "lab_check": "This sort missed its lab check, of activation energies in metals. Differences between guests in one metal were off by 0.41 eV, or 148% of their measured size. Differences between metals' self-diffusion were off by 0.50 eV, or 54% of their measured size. Most guests' measurements are of the triple product, which includes segregation, and were compared with the route's top over the guest in the perfect crystal. The median of three of our higher-energy boundaries stood for a polycrystal. Each was taken in its easiest direction, though a real polycrystal needs the harder ones too.", "clean_boundary": {"method": "r²SCAN", "crystal": "bcc", "sigma": 5, "disorientation_deg": 36.87, "energy_J_m2": 2.16, "excess_volume_A": 0.24, "work_of_separation_J_m2": 4.6, "roomiest_hole_radius_A": 2.07, "roomiest_hole_radius_in_the_bulk_A": 1.76, "repeat_in_coincidence_cells": 4, "found_by": "A search of 8,089 trials on interatomic potentials, ranked by the learned PET-MAD, varied the grains' slide, the boundary's number of atoms and its repeat, at the crystal's composition. r²SCAN relaxed the lowest candidates, and this is the lowest of those that ended soundly, or the simplest that ties with it. Another form lies within 3% of its energy."}, "doubts": ["Some of these results are doubtful; see the notes after them."], "in_the_perfect_crystal": [{"defect": "Sb on a site", "searched": {"PET-MAD": {"starts": 5, "forms": 1}, "r²SCAN": {"forms": 1}}, "forms": [{"form": "A", "Sb": {"neighbours_A": {"Mo": [2.79, 2.79, 2.79, 2.8, 2.8, 2.8, 2.8, 2.8, 3.15, 3.15, 3.15, 3.15, 3.15, 3.15]}, "next_atom_beyond_those_A": 4.47, "Voronoi_volume_A3": 16.5, "from_the_nearest_Mo_site_A": 0.0, "Bader_charge_e": -0.5}, "over_the_lowest_form_eV": {"r²SCAN": 0.0}}], "lowest_form_over_the_lowest_state_of_Sb_here_eV": {"r²SCAN": 0.0, "PBEsol": 0.0, "RPBE": 0.0}}, {"defect": "Sb in place of Mo, with one Mo vacancy", "searched": {"PET-MAD": {"starts": 25, "forms": 6, "paths": 13}, "r²SCAN": {"forms": 3, "paths": 3}}, "forms": [{"form": "A", "Sb": {"neighbours_A": {"Mo": [2.74, 2.74, 2.74, 2.87, 2.87, 2.87, 2.99, 3.0, 3.0, 3.0, 3.3, 3.3, 3.3]}, "next_atom_beyond_those_A": 4.23, "Voronoi_volume_A3": 18.6, "from_the_nearest_Mo_site_A": 0.27, "Bader_charge_e": -0.47}, "emptiest_Mo_site_before_it_was_emptied": {"neighbours_A": {"Mo": [2.73, 2.73, 2.73, 2.73, 2.73, 2.73, 2.73, 2.73, 3.15, 3.15, 3.15, 3.15, 3.15, 3.15]}, "next_atom_beyond_those_A": 4.46, "Voronoi_volume_A3": 15.6}, "nearest_atom_to_that_site_now_A": 2.46, "Sb_to_that_A": 2.46, "over_the_lowest_form_eV": {"r²SCAN": 0.0}}, {"form": "B", "Sb": {"neighbours_A": {"Mo": [2.79, 2.8, 2.8, 2.8, 2.8, 2.8, 2.81, 2.81, 3.13, 3.13, 3.14, 3.14, 3.17, 3.17]}, "next_atom_beyond_those_A": 4.46, "Voronoi_volume_A3": 16.5, "from_the_nearest_Mo_site_A": 0.02, "Bader_charge_e": -0.5}, "emptiest_Mo_site_before_it_was_emptied": {"neighbours_A": {"Mo": [2.73, 2.73, 2.73, 2.73, 2.73, 2.73, 2.73, 2.73, 3.15, 3.15, 3.15, 3.15, 3.15, 3.15]}, "next_atom_beyond_those_A": 4.46, "Voronoi_volume_A3": 15.6}, "nearest_atom_to_that_site_now_A": 2.68, "Sb_to_that_A": 4.43, "over_the_lowest_form_eV": {"r²SCAN": 0.73}}], "lowest_form_over_the_lowest_state_of_Sb_here_eV": {"r²SCAN": 2.29, "PBEsol": 2.25, "RPBE": 2.04}, "main_hops": [{"hop": 1, "between_forms": ["A", "A"], "atoms_that_move_A": [["Sb", 2.19]], "Sb_at_the_top": {"neighbours_A": {"Mo": [2.71, 2.71, 2.71, 2.71, 2.71, 2.71]}, "next_atom_beyond_those_A": 3.42, "Voronoi_volume_A3": 20.2, "Bader_charge_e": -0.32}, "top_over_its_two_ends_eV": {"r²SCAN": [0.67, 0.67]}, "top_over_the_lowest_form_eV": {"r²SCAN": 0.67}}, {"hop": 2, "between_forms": ["A", "B"], "atoms_that_move_A": [["Mo", 2.68]], "Mo_at_the_top": {"neighbours_A": {"Mo": [2.62, 2.68, 2.68, 2.7, 2.7, 2.79, 3.18, 3.18], "Sb": [3.1]}, "next_atom_beyond_those_A": 3.57, "Voronoi_volume_A3": 19.2, "Bader_charge_e": 0.12}, "top_over_its_two_ends_eV": {"r²SCAN": [1.89, 1.16]}, "top_over_the_lowest_form_eV": {"r²SCAN": 1.89}}], "lowest_route_in_any_direction": {"hops_in_a_repeat": 7, "repeat_A": 2.74, "highest_hop": 2, "migration_barrier_eV": {"r²SCAN": 1.89, "PBEsol": 1.77, "RPBE": 1.7}}}, {"defect": "Sb as an interstitial, or on a site beside an interstitial Mo atom", "not_calculated": "The learned potential put this defect's forms, and any routes that it found, over 1 eV above another's."}], "at_the_boundary": [{"defect": "Sb on a site", "searched": {"PET-MAD": {"starts": 43, "forms": 27}, "r²SCAN": {"forms": 5}}, "forms": [{"form": "A", "Sb": {"height_A": 1.1, "neighbours_A": {"Mo": [2.86, 2.87, 2.88, 2.93, 2.95, 3.08, 3.12, 3.13, 3.13, 3.15, 3.18, 3.18, 3.18, 3.55, 3.56]}, "next_atom_beyond_those_A": 4.09, "Voronoi_volume_A3": 19.2, "from_the_nearest_Mo_site_A": 0.31, "Bader_charge_e": -0.51}, "over_the_lowest_form_eV": {"r²SCAN": 0.0}}, {"form": "B", "Sb": {"height_A": 1.11, "neighbours_A": {"Mo": [2.86, 2.87, 2.89, 2.92, 2.94, 3.08, 3.12, 3.12, 3.14, 3.15, 3.17, 3.18, 3.18, 3.55, 3.56]}, "next_atom_beyond_those_A": 4.09, "Voronoi_volume_A3": 19.2, "from_the_nearest_Mo_site_A": 0.33, "Bader_charge_e": -0.51}, "over_the_lowest_form_eV": {"r²SCAN": 0.03}}, {"form": "C", "Sb": {"height_A": 1.11, "neighbours_A": {"Mo": [2.85, 2.86, 2.87, 2.9, 2.95, 3.07, 3.11, 3.13, 3.15, 3.16, 3.18, 3.18, 3.19, 3.54, 3.57]}, "next_atom_beyond_those_A": 4.1, "Voronoi_volume_A3": 19.2, "from_the_nearest_Mo_site_A": 0.37, "Bader_charge_e": -0.5}, "over_the_lowest_form_eV": {"r²SCAN": 0.06}}], "lowest_form_over_the_lowest_state_of_Sb_here_eV": {"r²SCAN": 0.0, "PBEsol": 0.0, "RPBE": 0.08}}, {"defect": "Sb in place of Mo, with one Mo vacancy", "searched": {"PET-MAD": {"starts": 329, "forms": 354, "paths": 724}, "r²SCAN": {"forms": 57, "paths": 26, "further_tops_looked_at": 23}}, "forms": [{"form": "A", "Sb": {"height_A": 0.15, "neighbours_A": {"Mo": [2.65, 2.74, 2.77, 2.84, 2.92, 2.93, 2.98, 3.21, 3.25, 3.3, 3.34, 3.45]}, "next_atom_beyond_those_A": 3.92, "Voronoi_volume_A3": 19.5, "from_the_nearest_Mo_site_A": 1.1, "Bader_charge_e": -0.46}, "emptiest_Mo_site_before_it_was_emptied": {"height_A": 0.29, "neighbours_A": {"Mo": [2.51, 2.57, 2.59, 2.64, 2.72, 2.76, 2.78, 2.94, 3.03]}, "next_atom_beyond_those_A": 3.26, "Voronoi_volume_A3": 15.8}, "nearest_atom_to_that_site_now_A": 1.56, "Sb_to_that_A": 1.56, "over_the_lowest_form_eV": {"r²SCAN": 0.0}}, {"form": "B", "Sb": {"height_A": 0.16, "neighbours_A": {"Mo": [2.65, 2.73, 2.77, 2.83, 2.92, 2.92, 2.98, 3.19, 3.21, 3.31, 3.35, 3.48]}, "next_atom_beyond_those_A": 3.92, "Voronoi_volume_A3": 19.4, "from_the_nearest_Mo_site_A": 0.22, "Bader_charge_e": -0.46}, "emptiest_Mo_site_before_it_was_emptied": {"height_A": 0.29, "neighbours_A": {"Mo": [2.51, 2.57, 2.59, 2.64, 2.72, 2.76, 2.78, 2.94, 3.03]}, "next_atom_beyond_those_A": 3.26, "Voronoi_volume_A3": 15.8}, "nearest_atom_to_that_site_now_A": 1.37, "Sb_to_that_A": 4.81, "host_atoms_well_off_their_sites": 2, "over_the_lowest_form_eV": {"r²SCAN": 0.02}}, {"form": "C", "Sb": {"height_A": 0.95, "neighbours_A": {"Mo": [2.81, 2.87, 2.9, 2.95, 2.99, 2.99, 3.04, 3.14, 3.14, 3.15, 3.26, 3.26, 3.34]}, "next_atom_beyond_those_A": 3.61, "Voronoi_volume_A3": 19.4, "from_the_nearest_Mo_site_A": 0.6, "Bader_charge_e": -0.46}, "emptiest_Mo_site_before_it_was_emptied": {"height_A": 0.29, "neighbours_A": {"Mo": [2.51, 2.57, 2.59, 2.64, 2.72, 2.76, 2.78, 2.94, 3.03]}, "next_atom_beyond_those_A": 3.26, "Voronoi_volume_A3": 15.8}, "nearest_atom_to_that_site_now_A": 1.65, "Sb_to_that_A": 3.77, "host_atoms_well_off_their_sites": 3, "over_the_lowest_form_eV": {"r²SCAN": 0.65}}, {"form": "D", "Sb": {"height_A": 0.93, "neighbours_A": {"Mo": [2.65, 2.68, 2.73, 2.73, 2.84, 2.97, 2.98, 2.98, 3.06, 3.2, 3.2, 3.21]}, "next_atom_beyond_those_A": 3.57, "Voronoi_volume_A3": 17.6, "from_the_nearest_Mo_site_A": 0.39, "Bader_charge_e": -0.53}, "emptiest_Mo_site_before_it_was_emptied": {"height_A": 0.0, "neighbours_A": {"Mo": [2.51, 2.51, 2.59, 2.59, 2.83, 2.83, 2.86, 2.86]}, "next_atom_beyond_those_A": 3.3, "Voronoi_volume_A3": 16.4}, "nearest_atom_to_that_site_now_A": 1.33, "Sb_to_that_A": 2.44, "host_atoms_well_off_their_sites": 2, "over_the_lowest_form_eV": {"r²SCAN": 0.93}}, {"form": "E", "Sb": {"height_A": 0.15, "neighbours_A": {"Mo": [2.66, 2.66, 2.67, 2.68, 2.69, 2.89, 2.9, 3.14, 3.17]}, "next_atom_beyond_those_A": 3.59, "Voronoi_volume_A3": 18.6, "from_the_nearest_Mo_site_A": 0.84, "Bader_charge_e": -0.47}, "emptiest_Mo_site_before_it_was_emptied": {"height_A": 1.03, "neighbours_A": {"Mo": [2.55, 2.63, 2.65, 2.65, 2.7, 2.73, 2.8, 3.05, 3.08, 3.13, 3.19, 3.26, 3.33]}, "next_atom_beyond_those_A": 4.12, "Voronoi_volume_A3": 15.8}, "nearest_atom_to_that_site_now_A": 2.09, "Sb_to_that_A": 2.09, "over_the_lowest_form_eV": {"r²SCAN": 1.52}}, {"form": "F", "Sb": {"height_A": 1.42, "neighbours_A": {"Mo": [2.76, 2.76, 2.79, 2.87, 2.92, 3.0, 3.12, 3.15, 3.24, 3.28, 3.4, 3.45]}, "next_atom_beyond_those_A": 3.48, "Voronoi_volume_A3": 20.1, "from_the_nearest_Mo_site_A": 0.25, "Bader_charge_e": -0.44}, "emptiest_Mo_site_before_it_was_emptied": {"height_A": 2.48, "neighbours_A": {"Mo": [2.62, 2.63, 2.64, 2.64, 2.72, 2.72, 2.79, 2.8, 3.05, 3.08, 3.1, 3.13, 3.18]}, "next_atom_beyond_those_A": 4.33, "Voronoi_volume_A3": 15.2}, "nearest_atom_to_that_site_now_A": 2.42, "Sb_to_that_A": 2.61, "over_the_lowest_form_eV": {"r²SCAN": 1.65}}, {"form": "G", "Sb": {"height_A": 0.47, "neighbours_A": {"Mo": [2.62, 2.63, 2.67, 2.71, 2.84, 2.84, 2.87, 2.92, 3.15]}, "next_atom_beyond_those_A": 3.49, "Voronoi_volume_A3": 18.5, "from_the_nearest_Mo_site_A": 0.68, "Bader_charge_e": -0.5}, "emptiest_Mo_site_before_it_was_emptied": {"height_A": 1.05, "neighbours_A": {"Mo": [2.58, 2.65, 2.65, 2.66, 2.69, 2.72, 2.86, 2.94, 3.05, 3.11, 3.13, 3.18, 3.3]}, "next_atom_beyond_those_A": 4.13, "Voronoi_volume_A3": 15.7}, "nearest_atom_to_that_site_now_A": 2.31, "Sb_to_that_A": 2.31, "over_the_lowest_form_eV": {"r²SCAN": 1.89}}, {"form": "H", "Sb": {"height_A": 0.44, "neighbours_A": {"Mo": [2.64, 2.65, 2.68, 2.7, 2.79, 2.81, 2.83, 2.96, 3.05]}, "next_atom_beyond_those_A": 3.71, "Voronoi_volume_A3": 18.3, "from_the_nearest_Mo_site_A": 0.89, "Bader_charge_e": -0.52}, "emptiest_Mo_site_before_it_was_emptied": {"height_A": 1.04, "neighbours_A": {"Mo": [2.57, 2.63, 2.65, 2.65, 2.69, 2.79, 2.83, 3.03, 3.06, 3.11, 3.13, 3.17, 3.32]}, "next_atom_beyond_those_A": 4.13, "Voronoi_volume_A3": 15.8}, "nearest_atom_to_that_site_now_A": 2.44, "Sb_to_that_A": 2.44, "over_the_lowest_form_eV": {"r²SCAN": 1.92}}, {"form": "I", "Sb": {"height_A": 2.37, "neighbours_A": {"Mo": [2.66, 2.68, 2.73, 2.78, 2.82, 2.83, 2.88, 2.98, 3.1, 3.33]}, "next_atom_beyond_those_A": 3.38, "Voronoi_volume_A3": 19.2, "from_the_nearest_Mo_site_A": 0.44, "Bader_charge_e": -0.45}, "emptiest_Mo_site_before_it_was_emptied": {"height_A": 1.48, "neighbours_A": {"Mo": [2.7, 2.71, 2.72, 2.8, 2.8, 2.82, 2.87, 3.15, 3.2, 3.26, 3.27, 3.29, 3.33, 3.33]}, "next_atom_beyond_those_A": 3.55, "Voronoi_volume_A3": 17.6}, "nearest_atom_to_that_site_now_A": 2.37, "Sb_to_that_A": 2.37, "over_the_lowest_form_eV": {"r²SCAN": 2.53}}, {"form": "J", "Sb": {"height_A": 1.12, "neighbours_A": {"Mo": [2.81, 2.85, 2.87, 2.91, 2.92, 3.09, 3.12, 3.13, 3.13, 3.18, 3.18, 3.2, 3.55, 3.59]}, "next_atom_beyond_those_A": 4.06, "Voronoi_volume_A3": 19.9, "from_the_nearest_Mo_site_A": 0.38, "Bader_charge_e": -0.53}, "emptiest_Mo_site_before_it_was_emptied": {"height_A": 1.51, "neighbours_A": {"Mo": [2.69, 2.69, 2.76, 2.76, 2.79, 2.8, 2.83]}, "next_atom_beyond_those_A": 3.17, "Voronoi_volume_A3": 17.5}, "nearest_atom_to_that_site_now_A": 2.65, "Sb_to_that_A": 3.23, "over_the_lowest_form_eV": {"r²SCAN": 2.54}}], "lowest_form_over_the_lowest_state_of_Sb_here_eV": {"RPBE": 0.0}, "main_hops": [{"hop": 1, "between_forms": ["I", "F"], "atoms_that_move_A": [["Sb", 2.18]], "Sb_at_the_top": {"height_A": 2.2, "neighbours_A": {"Mo": [2.66, 2.68, 2.73, 2.74, 2.77, 2.81, 2.97, 3.2]}, "next_atom_beyond_those_A": 3.47, "Voronoi_volume_A3": 20.3, "Bader_charge_e": -0.42}, "top_over_its_two_ends_eV": {"r²SCAN": [0.03, 0.91]}, "top_over_the_lowest_form_eV": {"r²SCAN": 2.56}}, {"hop": 2, "between_forms": ["one that isn't listed", "one that isn't listed"], "atoms_that_move_A": [["Mo", 2.53]], "Mo_at_the_top": {"height_A": 0.11, "neighbours_A": {"Mo": [2.48, 2.58, 2.63, 2.81, 3.03, 3.12, 3.15], "Sb": [2.69]}, "next_atom_beyond_those_A": 3.36, "Voronoi_volume_A3": 18.8, "Bader_charge_e": 0.01}, "top_over_the_lowest_form_eV": {"r²SCAN": 2.67}}, {"hop": 3, "between_forms": ["D", "H"], "atoms_that_move_A": [["Mo", 2.68], ["Sb", 2.1]], "Sb_at_the_top": {"height_A": 0.34, "neighbours_A": {"Mo": [2.62, 2.68, 2.69, 2.7, 2.71, 2.79, 2.8, 2.92, 3.06]}, "next_atom_beyond_those_A": 3.59, "Voronoi_volume_A3": 17.4, "Bader_charge_e": -0.54}, "top_over_its_two_ends_eV": {"r²SCAN": [1.78, 0.78]}, "top_over_the_lowest_form_eV": {"r²SCAN": 2.71}}, {"hop": 4, "between_forms": ["E", "G"], "atoms_that_move_A": [["Mo", 2.65]], "Mo_at_the_top": {"height_A": 0.11, "neighbours_A": {"Mo": [2.48, 2.57, 2.63, 2.79, 3.05, 3.14, 3.14], "Sb": [2.7]}, "next_atom_beyond_those_A": 3.36, "Voronoi_volume_A3": 18.8, "Bader_charge_e": 0.01}, "top_over_its_two_ends_eV": {"r²SCAN": [1.19, 0.81]}, "top_over_the_lowest_form_eV": {"r²SCAN": 2.71}}, {"hop": 5, "between_forms": ["J", "one that isn't listed"], "atoms_that_move_A": [["Mo", 1.11], ["Mo", 0.97]], "Mo_at_the_top": {"height_A": 1.13, "neighbours_A": {"Mo": [2.58, 2.62, 2.69, 2.83, 2.86, 2.89, 2.96, 3.25, 3.29, 3.35], "Sb": [2.79]}, "next_atom_beyond_those_A": 3.76, "Voronoi_volume_A3": 19.3, "Bader_charge_e": 0.1}, "top_over_the_lowest_form_eV": {"r²SCAN": 2.74}}, {"hop": 6, "between_forms": ["J", "C"], "atoms_that_move_A": [["Mo", 2.15], ["Mo", 1.4]], "Mo_at_the_top": {"height_A": 0.35, "neighbours_A": {"Mo": [2.5, 2.54, 2.62, 2.64, 2.75, 2.9]}, "next_atom_beyond_those_A": 3.15, "Voronoi_volume_A3": 19.6, "Bader_charge_e": 0.04}, "top_over_its_two_ends_eV": {"r²SCAN": [0.27, 2.16]}, "top_over_the_lowest_form_eV": {"r²SCAN": 2.81}}], "lowest_route_along_[001]": {"hops_in_a_repeat": 31, "repeat_A": {"[001]": 12.6, "[1-20]": 0.0}, "highest_hop": 4, "migration_barrier_eV": {"r²SCAN": 2.71, "PBEsol": 2.76, "RPBE": 2.59}}, "lowest_route_along_[1-20]": {"hops_in_a_repeat": 28, "repeat_A": {"[001]": 0.0, "[1-20]": 7.04}, "highest_hop": 6, "migration_barrier_eV": {"r²SCAN": 2.81, "PBEsol": 2.83, "RPBE": 2.64}}}, {"defect": "Sb as an interstitial, or on a site beside an interstitial Mo atom", "searched": {"PET-MAD": {"starts": 344, "forms": 248, "paths": 3160}, "r²SCAN": {"forms": 69, "paths": 23, "further_tops_looked_at": 27}}, "forms": [{"form": "A", "Sb": {"height_A": 0.33, "neighbours_A": {"Mo": [2.61, 2.67, 2.7, 2.74, 2.75, 2.81, 2.89, 2.96, 2.99]}, "next_atom_beyond_those_A": 3.31, "Voronoi_volume_A3": 17.5, "from_the_nearest_Mo_site_A": 0.11, "Bader_charge_e": -0.51}, "Mo_atom_farthest_off_a_site": {"height_A": 0.05, "neighbours_A": {"Mo": [2.3, 2.35]}, "next_atom_beyond_those_A": 2.6, "Voronoi_volume_A3": 15.0, "from_the_nearest_Mo_site_A": 1.64}, "Sb_to_that_A": 4.19, "host_atoms_well_off_their_sites": 1, "over_the_lowest_form_eV": {"r²SCAN": 0.0}}, {"form": "B", "Sb": {"height_A": 0.36, "neighbours_A": {"Mo": [2.64, 2.69, 2.72, 2.73, 2.78, 2.81, 2.83, 2.85, 2.89, 3.05, 3.2]}, "next_atom_beyond_those_A": 3.8, "Voronoi_volume_A3": 16.8, "from_the_nearest_Mo_site_A": 0.27, "Bader_charge_e": -0.47}, "Mo_atom_farthest_off_a_site": {"height_A": 0.05, "neighbours_A": {"Mo": [2.27, 2.44, 2.59, 2.66, 2.94], "Sb": [2.72]}, "next_atom_beyond_those_A": 3.04, "Voronoi_volume_A3": 16.1, "from_the_nearest_Mo_site_A": 1.46}, "Sb_to_that_A": 2.72, "host_atoms_well_off_their_sites": 2, "over_the_lowest_form_eV": {"r²SCAN": 0.01}}, {"form": "C", "Sb": {"height_A": 1.16, "neighbours_A": {"Mo": [2.75, 2.78, 2.83, 2.86, 2.88, 2.9, 3.02, 3.09, 3.13, 3.16, 3.21, 3.27]}, "next_atom_beyond_those_A": 3.49, "Voronoi_volume_A3": 18.5, "from_the_nearest_Mo_site_A": 0.33, "Bader_charge_e": -0.43}, "Mo_atom_farthest_off_a_site": {"height_A": 0.19, "neighbours_A": {"Mo": [2.31, 2.42, 2.55, 2.62, 2.72, 2.75]}, "next_atom_beyond_those_A": 3.02, "Voronoi_volume_A3": 15.6, "from_the_nearest_Mo_site_A": 1.75}, "Sb_to_that_A": 4.73, "host_atoms_well_off_their_sites": 1, "over_the_lowest_form_eV": {"r²SCAN": 0.01}}, {"form": "D", "Sb": {"height_A": 0.24, "neighbours_A": {"Mo": [2.68, 2.68, 2.71, 2.75, 2.84, 2.86, 2.87, 2.88, 3.09, 3.2]}, "next_atom_beyond_those_A": 3.4, "Voronoi_volume_A3": 17.7, "from_the_nearest_Mo_site_A": 0.23, "Bader_charge_e": -0.48}, "Mo_atom_farthest_off_a_site": {"height_A": 0.09, "neighbours_A": {"Mo": [2.28, 2.4, 2.54, 2.64, 2.78, 2.83]}, "next_atom_beyond_those_A": 2.97, "Voronoi_volume_A3": 15.5, "from_the_nearest_Mo_site_A": 1.65}, "Sb_to_that_A": 5.25, "host_atoms_well_off_their_sites": 1, "over_the_lowest_form_eV": {"r²SCAN": 0.04}}, {"form": "E", "Sb": {"height_A": 0.23, "neighbours_A": {"Mo": [2.71, 2.73, 2.8, 2.82, 2.84, 2.9, 2.91, 2.94, 2.96, 3.33, 3.36, 3.42]}, "next_atom_beyond_those_A": 4.01, "Voronoi_volume_A3": 18.4, "from_the_nearest_Mo_site_A": 1.2, "Bader_charge_e": -0.51}, "Mo_atom_farthest_off_a_site": {"height_A": 0.04, "neighbours_A": {"Mo": [2.49, 2.53, 2.53, 2.69, 2.79, 2.83, 3.02], "Sb": [2.8]}, "next_atom_beyond_those_A": 3.19, "Voronoi_volume_A3": 16.7, "from_the_nearest_Mo_site_A": 1.67}, "Sb_to_that_A": 2.8, "host_atoms_well_off_their_sites": 3, "over_the_lowest_form_eV": {"r²SCAN": 0.15}}, {"form": "F", "Sb": {"height_A": 1.12, "neighbours_A": {"Mo": [2.7, 2.74, 2.75, 2.76, 2.76, 2.78, 2.79, 2.99, 3.12, 3.17, 3.18]}, "next_atom_beyond_those_A": 3.55, "Voronoi_volume_A3": 17.5, "from_the_nearest_Mo_site_A": 0.11, "Bader_charge_e": -0.54}, "Mo_atom_farthest_off_a_site": {"height_A": 0.06, "neighbours_A": {"Mo": [2.28, 2.5, 2.54, 2.56, 2.63]}, "next_atom_beyond_those_A": 2.97, "Voronoi_volume_A3": 16.0, "from_the_nearest_Mo_site_A": 1.51}, "Sb_to_that_A": 3.55, "host_atoms_well_off_their_sites": 1, "over_the_lowest_form_eV": {"r²SCAN": 0.25}}, {"form": "G", "Sb": {"height_A": 1.18, "neighbours_A": {"Mo": [2.69, 2.69, 2.71, 2.77, 2.82, 2.83, 2.83, 2.91, 2.98, 2.99, 3.21, 3.23]}, "next_atom_beyond_those_A": 3.73, "Voronoi_volume_A3": 16.8, "from_the_nearest_Mo_site_A": 0.15, "Bader_charge_e": -0.51}, "Mo_atom_farthest_off_a_site": {"height_A": 0.11, "neighbours_A": {"Mo": [2.31, 2.41, 2.55, 2.61, 2.77], "Sb": [2.83]}, "next_atom_beyond_those_A": 3.02, "Voronoi_volume_A3": 15.7, "from_the_nearest_Mo_site_A": 1.66}, "Sb_to_that_A": 2.83, "host_atoms_well_off_their_sites": 1, "over_the_lowest_form_eV": {"r²SCAN": 0.4}}, {"form": "H", "Sb": {"height_A": 0.11, "neighbours_A": {"Mo": [2.72, 2.72, 2.73, 2.84, 2.87, 2.9, 2.91, 2.98, 3.01]}, "next_atom_beyond_those_A": 3.34, "Voronoi_volume_A3": 18.4, "from_the_nearest_Mo_site_A": 1.0, "Bader_charge_e": -0.47}, "Mo_atom_farthest_off_a_site": {"height_A": 0.11, "neighbours_A": {"Mo": [2.5, 2.53, 2.57, 2.63, 2.65, 2.81, 2.82, 3.05]}, "next_atom_beyond_those_A": 3.15, "Voronoi_volume_A3": 16.3, "from_the_nearest_Mo_site_A": 1.66}, "Sb_to_that_A": 4.88, "host_atoms_well_off_their_sites": 5, "over_the_lowest_form_eV": {"r²SCAN": 0.43}}, {"form": "I", "Sb": {"height_A": 1.11, "neighbours_A": {"Mo": [2.69, 2.69, 2.75, 2.76, 2.84, 2.89, 2.9, 2.9, 3.03, 3.12, 3.17, 3.19, 3.25]}, "next_atom_beyond_those_A": 3.75, "Voronoi_volume_A3": 16.9, "from_the_nearest_Mo_site_A": 0.12, "Bader_charge_e": -0.52}, "Mo_atom_farthest_off_a_site": {"height_A": 0.01, "neighbours_A": {"Mo": [2.32, 2.35, 2.56, 2.59, 2.79, 2.81, 2.94, 2.97, 2.97], "Sb": [2.9]}, "next_atom_beyond_those_A": 3.78, "Voronoi_volume_A3": 14.6, "from_the_nearest_Mo_site_A": 1.72}, "Sb_to_that_A": 2.9, "host_atoms_well_off_their_sites": 1, "over_the_lowest_form_eV": {"r²SCAN": 0.48}}, {"form": "J", "Sb": {"height_A": 0.0, "neighbours_A": {"Mo": [2.46, 2.46, 2.67, 2.67, 2.81, 2.81, 2.94, 2.94, 2.95, 2.95]}, "next_atom_beyond_those_A": 3.83, "Voronoi_volume_A3": 15.7, "from_the_nearest_Mo_site_A": 1.75, "Bader_charge_e": -0.6}, "over_the_lowest_form_eV": {"r²SCAN": 0.55}}], "main_hops": [{"hop": 1, "between_forms": ["one that isn't listed", "one that isn't listed"], "atoms_that_move_A": [["Mo", 1.93], ["Mo", 1.63], ["Mo", 0.95], ["Mo", 0.82]], "Mo_at_the_top": {"height_A": 0.05, "neighbours_A": {"Mo": [2.37, 2.47, 2.63, 2.69, 2.79, 2.8, 2.84, 2.9, 3.01]}, "next_atom_beyond_those_A": 3.2, "Voronoi_volume_A3": 15.6, "Bader_charge_e": -0.14}, "top_over_the_lowest_form_eV": {"r²SCAN": 0.55}}, {"hop": 2, "between_forms": ["E", "D"], "atoms_that_move_A": [["Mo", 1.61], ["Sb", 1.42], ["Mo", 1.28], ["Mo", 1.16], ["Mo", 1.0], ["Mo", 0.95]], "Sb_at_the_top": {"height_A": 0.01, "neighbours_A": {"Mo": [2.64, 2.65, 2.66, 2.67, 2.81, 2.86, 2.9, 2.94]}, "next_atom_beyond_those_A": 3.3, "Voronoi_volume_A3": 17.6, "Bader_charge_e": -0.44}, "top_over_its_two_ends_eV": {"r²SCAN": [0.4, 0.51]}, "top_over_the_lowest_form_eV": {"r²SCAN": 0.55}}, {"hop": 3, "between_forms": ["one that isn't listed", "one that isn't listed"], "atoms_that_move_A": [["Mo", 1.95], ["Mo", 0.8]], "Mo_at_the_top": {"height_A": 0.03, "neighbours_A": {"Mo": [2.3, 2.32]}, "next_atom_beyond_those_A": 2.67, "Voronoi_volume_A3": 15.1, "Bader_charge_e": -0.17}, "top_over_the_lowest_form_eV": {"r²SCAN": 0.57}}, {"hop": 4, "between_forms": ["E", "H"], "atoms_that_move_A": [["Mo", 1.3], ["Mo", 0.89]], "Mo_at_the_top": {"height_A": 0.42, "neighbours_A": {"Mo": [2.58, 2.6, 2.62, 2.63, 2.65, 2.81, 2.83, 2.98, 3.07]}, "next_atom_beyond_those_A": 3.26, "Voronoi_volume_A3": 16.6, "Bader_charge_e": 0.02}, "top_over_its_two_ends_eV": {"r²SCAN": [0.44, 0.16]}, "top_over_the_lowest_form_eV": {"r²SCAN": 0.59}}, {"hop": 5, "between_forms": ["J", "I"], "atoms_that_move_A": [["Sb", 2.96], ["Mo", 2.78], ["Mo", 2.72]], "Sb_at_the_top": {"height_A": 0.77, "neighbours_A": {"Mo": [2.54, 2.59, 2.63, 2.74, 2.79, 2.83, 2.96, 3.05, 3.17, 3.27, 3.33]}, "next_atom_beyond_those_A": 3.7, "Voronoi_volume_A3": 17.1, "Bader_charge_e": -0.51}, "top_over_its_two_ends_eV": {"r²SCAN": [1.41, 1.48]}, "top_over_the_lowest_form_eV": {"r²SCAN": 1.96}}, {"hop": 6, "between_forms": ["F", "G"], "atoms_that_move_A": [["Mo", 2.98], ["Mo", 2.71], ["Mo", 2.39], ["Mo", 0.87]], "Mo_at_the_top": {"height_A": 0.69, "neighbours_A": {"Mo": [2.37, 2.56, 2.57, 2.64, 2.67]}, "next_atom_beyond_those_A": 2.97, "Voronoi_volume_A3": 16.0, "Bader_charge_e": 0.01}, "top_over_its_two_ends_eV": {"r²SCAN": [1.77, 1.63]}, "top_over_the_lowest_form_eV": {"r²SCAN": 2.03}}], "lowest_route_along_[001]": {"highest_hop": 4, "migration_barrier_eV": {"r²SCAN": 0.59, "PBEsol": 0.57, "RPBE": 0.55}}, "lowest_route_along_[1-20]": {"hops_in_a_repeat": 9, "repeat_A": {"[001]": 0.0, "[1-20]": 7.04}, "highest_hop": 6, "migration_barrier_eV": {"r²SCAN": 2.03, "PBEsol": 1.88, "RPBE": 1.82}}}], "result": {"in the perfect crystal": {"carried_in_r²SCAN_by": "Sb in place of Mo, with one Mo vacancy", "activation_energy_eV": {"r²SCAN": 4.18, "PBEsol": 4.02, "RPBE": 3.74}}, "along [001]": {"carried_in_r²SCAN_by": "Sb as an interstitial, or on a site beside an interstitial Mo atom", "activation_energy_eV": {"r²SCAN": 2.71, "PBEsol": 2.77, "RPBE": 2.59}}, "along [1-20]": {"carried_in_r²SCAN_by": "Sb in place of Mo, with one Mo vacancy", "activation_energy_eV": {"r²SCAN": 2.84, "PBEsol": 2.84, "RPBE": 2.64}}, "segregation_energy_eV_negative_if_bound": {"r²SCAN": -0.76, "PBEsol": -0.74, "RPBE": -0.83}, "easiest_top_over_the_lowest_state_in_the_perfect_crystal_eV": {"r²SCAN": 1.94, "PBEsol": 2.03, "RPBE": 1.76}, "easiest_direction_less_the_perfect_crystal_eV": {"r²SCAN": -1.48, "PBEsol": -1.25, "RPBE": -1.15}, "agreement": "The methods agree on the sign. In r²SCAN, PBEsol and RPBE the activation energy is lower along the boundary. They span 0.33 eV, or 22% of the largest.", "with_the_segregation_energy_counted": {"about": "That difference plus the segregation energy is the change in the activation energy of the flux of Sb, while it's dilute and in equilibrium with the perfect crystal. A strongly bound one soon fills its sites, and then gains less.", "easiest_direction_less_the_perfect_crystal_eV": {"r²SCAN": -2.24, "PBEsol": -1.99, "RPBE": -1.98}, "agreement": "The methods agree on the sign. In r²SCAN, PBEsol and RPBE that flux has a lower activation energy along the boundary. They span 0.26 eV, or 12% of the largest."}, "log10_rates": {"about": "The common logarithm of (kT/h) exp(−E/kT), per second, with that activation energy as E. The prefactor is assumed, and entropies and correlation are left out, so it may be off by a few powers of ten.", "at_100_C": {"easiest direction": {"r²SCAN": -23.7, "PBEsol": -24.5, "RPBE": -22.1, "spread": 2.4}, "perfect crystal": {"r²SCAN": -43.6, "PBEsol": -41.4, "RPBE": -37.6, "spread": 6.0}}, "at_400_C": {"easiest direction": {"r²SCAN": -7.1, "PBEsol": -7.6, "RPBE": -6.2, "spread": 1.4}, "perfect crystal": {"r²SCAN": -18.1, "PBEsol": -17.0, "RPBE": -14.9, "spread": 3.2}}}}, "structures": {"of": "Sb as an interstitial, or on a site beside an interstitial Mo atom, at the boundary, relaxed in r²SCAN", "cell_A": [[12.6031, 0.0, 0.0], [0.0, 7.0453, 0.0], [0.0, 0.0, 26.1918]], "boundary_at_z_A": 13.1, "symbols": "Mo Mo Mo Mo Mo Mo Mo Mo Mo Mo Mo Mo Mo Mo Mo Mo Mo Mo Mo Mo Mo Mo Mo Mo Mo Mo Mo Mo Mo Mo Mo Mo Mo Mo Mo Mo Mo Mo Mo Mo Mo Mo Mo Mo Mo Mo Mo Mo Mo Mo Mo Mo Mo Mo Mo Mo Mo Mo Mo Mo Mo Mo Mo Mo Mo Mo Mo Mo Mo Mo Mo Mo Mo Mo Mo Mo Mo Mo Mo Mo Mo Mo Mo Mo Mo Mo Mo Mo Mo Mo Mo Mo Mo Mo Mo Mo Mo Mo Mo Mo Mo Mo Mo Mo Mo Mo Mo Mo Mo Mo Mo Mo Mo Mo Mo Mo Mo Mo Mo Mo Mo Mo Mo Mo Mo Mo Mo Mo Mo Mo Mo Mo Mo Mo Mo Mo Mo Mo Mo Mo Mo Mo Mo Mo Mo Mo Sb", "lowest_form_A": [[9.45, 1.68, 0.0], [4.4, 1.76, 0.13], [6.96, 1.77, 0.29], [11.81, 4.15, 1.01], [2.4, 4.18, 1.03], [8.64, 4.18, 1.04], [5.54, 4.22, 1.05], [0.78, 6.44, 1.41], [10.29, 6.4, 1.43], [3.93, 6.38, 1.48], [7.13, 6.35, 1.51], [11.78, 6.35, 24.68], [2.38, 6.38, 24.72], [8.61, 6.4, 24.76], [5.52, 6.44, 24.79], [0.76, 4.22, 25.15], [10.26, 4.18, 25.15], [3.9, 4.18, 25.16], [7.09, 4.15, 25.18], [11.94, 1.77, 25.9], [1.9, 1.76, 26.06], [11.84, 1.43, 2.26], [2.45, 1.42, 2.35], [8.68, 1.4, 2.43], [5.55, 1.4, 2.47], [0.83, 3.54, 3.0], [10.26, 3.54, 3.02], [4.0, 3.55, 3.05], [7.12, 3.54, 3.07], [11.86, 5.69, 3.62], [2.41, 5.69, 3.67], [8.71, 5.68, 3.69], [5.56, 5.68, 3.71], [0.84, 0.72, 4.36], [10.3, 0.71, 4.38], [3.98, 0.72, 4.42], [7.14, 0.72, 4.43], [11.87, 2.86, 5.06], [2.42, 2.86, 5.1], [8.72, 2.86, 5.12], [5.57, 2.87, 5.16], [0.85, 4.97, 5.76], [10.3, 4.97, 5.76], [4.0, 4.97, 5.81], [7.15, 4.97, 5.81], [11.88, 7.08, 6.43], [2.43, 0.04, 6.49], [8.73, 7.08, 6.5], [5.58, 0.04, 6.53], [0.87, 2.16, 7.17], [10.31, 2.15, 7.17], [4.01, 2.15, 7.22], [7.15, 2.15, 7.22], [11.9, 4.27, 7.82], [2.44, 4.26, 7.87], [8.74, 4.27, 7.89], [5.58, 4.27, 7.92], [0.88, 6.4, 8.55], [10.31, 6.39, 8.54], [4.03, 6.4, 8.61], [7.16, 6.38, 8.62], [11.94, 1.47, 9.2], [2.45, 1.46, 9.33], [8.74, 1.45, 9.28], [5.58, 1.44, 9.33], [0.86, 3.58, 9.95], [10.34, 3.6, 9.92], [4.0, 3.58, 10.01], [7.17, 3.59, 10.0], [11.94, 5.71, 10.53], [2.43, 5.72, 10.58], [8.8, 5.68, 10.68], [5.56, 5.69, 10.73], [0.93, 0.76, 11.56], [10.56, 0.78, 11.22], [4.0, 0.77, 11.52], [7.12, 0.73, 11.42], [11.9, 2.9, 11.99], [2.39, 3.0, 12.05], [8.79, 2.92, 11.93], [5.56, 2.82, 12.02], [-1.8, 5.17, 12.88], [9.16, 7.38, 13.04], [3.06, 5.59, 13.06], [8.27, 4.96, 13.42], [0.68, 5.33, 12.78], [0.75, 2.88, 14.11], [10.18, 2.76, 14.16], [3.91, 2.87, 14.16], [7.06, 2.67, 14.2], [11.72, 0.6, 14.56], [2.24, 0.67, 14.52], [8.42, 0.64, 15.2], [5.38, 0.69, 14.74], [0.7, 5.59, 15.38], [10.1, 5.59, 15.49], [3.87, 5.6, 15.59], [6.96, 5.56, 15.73], [11.73, 3.49, 16.14], [2.29, 3.49, 16.16], [8.58, 3.48, 16.27], [5.44, 3.46, 16.26], [0.71, 1.35, 16.78], [10.2, 1.37, 16.93], [3.85, 1.35, 16.84], [6.94, 1.37, 17.04], [11.74, 6.32, 17.53], [2.27, 6.33, 17.54], [8.6, 6.27, 17.72], [5.41, 6.3, 17.67], [0.71, 4.2, 18.23], [10.18, 4.19, 18.29], [3.85, 4.18, 18.32], [7.02, 4.18, 18.4], [11.77, 2.09, 18.95], [2.29, 2.09, 18.95], [8.6, 2.08, 19.04], [5.42, 2.08, 19.04], [0.72, -0.02, 19.63], [10.19, 7.02, 19.7], [3.86, -0.02, 19.7], [7.02, 7.01, 19.78], [11.76, 4.92, 20.36], [2.3, 4.92, 20.37], [8.61, 4.9, 20.45], [5.45, 4.91, 20.44], [0.74, 2.82, 21.02], [10.2, 2.81, 21.07], [3.87, 2.81, 21.09], [7.03, 2.81, 21.15], [11.78, 0.68, 21.75], [2.32, 0.68, 21.76], [8.61, 0.67, 21.82], [5.46, 0.67, 21.83], [0.75, 5.64, 22.46], [10.2, 5.64, 22.5], [3.89, 5.65, 22.52], [7.04, 5.65, 22.58], [11.8, 3.51, 23.12], [2.31, 3.52, 23.14], [8.65, 3.51, 23.19], [5.47, 3.51, 23.2], [0.75, 1.37, 23.72], [10.23, 1.38, 23.76], [3.85, 1.4, 23.84], [7.06, 1.41, 23.94], [5.61, 5.17, 13.43]], "top_of_the_easiest_route_A": [[9.45, 1.68, 0.0], [4.4, 1.76, 0.13], [6.96, 1.77, 0.29], [11.81, 4.15, 1.01], [2.4, 4.18, 1.03], [8.64, 4.18, 1.04], [5.54, 4.22, 1.05], [0.78, 6.44, 1.41], [10.29, 6.4, 1.43], [3.93, 6.38, 1.48], [7.13, 6.35, 1.51], [11.78, 6.35, 24.68], [2.38, 6.38, 24.72], [8.61, 6.4, 24.76], [5.52, 6.44, 24.79], [0.76, 4.22, 25.15], [10.26, 4.18, 25.15], [3.9, 4.18, 25.16], [7.09, 4.15, 25.18], [11.94, 1.77, 25.9], [1.9, 1.76, 26.06], [11.77, 1.43, 2.26], [2.39, 1.42, 2.34], [8.62, 1.4, 2.44], [5.5, 1.4, 2.46], [0.76, 3.54, 3.0], [10.2, 3.54, 3.02], [3.93, 3.55, 3.04], [7.05, 3.54, 3.06], [11.76, 5.69, 3.63], [2.31, 5.69, 3.65], [8.62, 5.67, 3.7], [5.47, 5.67, 3.7], [0.72, 0.72, 4.35], [10.18, 0.72, 4.39], [3.88, 0.72, 4.39], [7.04, 0.72, 4.43], [11.74, 2.86, 5.07], [2.29, 2.86, 5.08], [8.59, 2.86, 5.14], [5.45, 2.86, 5.14], [0.7, 4.97, 5.74], [10.15, 4.97, 5.79], [3.85, 4.97, 5.77], [7.01, 4.97, 5.82], [11.71, 7.08, 6.45], [2.26, 0.03, 6.44], [8.57, 7.08, 6.53], [5.42, 0.03, 6.51], [0.65, 2.16, 7.13], [10.11, 2.16, 7.19], [3.84, 2.16, 7.16], [6.99, 2.14, 7.23], [11.67, 4.28, 7.86], [2.24, 4.28, 7.84], [8.53, 4.26, 7.93], [5.4, 4.26, 7.89], [0.64, 6.36, 8.51], [10.09, 6.37, 8.61], [3.8, 6.37, 8.54], [6.95, 6.38, 8.64], [11.6, 1.46, 9.19], [2.19, 1.47, 9.13], [8.52, 1.41, 9.37], [5.4, 1.45, 9.26], [0.64, 3.61, 9.91], [10.07, 3.58, 10.01], [3.8, 3.61, 9.96], [6.92, 3.56, 10.03], [11.58, 5.66, 10.67], [2.2, 5.62, 10.69], [8.41, 5.69, 10.77], [5.32, 5.67, 10.68], [0.47, 0.82, 11.05], [10.05, 0.7, 11.53], [3.63, 0.84, 11.08], [6.89, 0.72, 11.58], [11.7, 2.83, 11.96], [2.21, 2.84, 11.93], [8.56, 2.87, 12.05], [5.38, 2.86, 12.03], [1.47, 7.1, 13.02], [15.34, 4.84, 13.52], [6.51, 5.17, 13.07], [9.19, 5.24, 13.17], [4.38, 6.82, 13.05], [0.9, 2.8, 14.17], [10.35, 2.78, 14.17], [4.1, 2.76, 14.23], [7.22, 2.85, 14.19], [11.97, 0.7, 14.76], [2.66, 0.69, 15.01], [8.83, 0.66, 14.56], [5.82, 0.67, 14.86], [1.01, 5.6, 15.58], [10.42, 5.62, 15.55], [4.2, 5.55, 15.58], [7.35, 5.61, 15.49], [11.96, 3.5, 16.21], [2.53, 3.49, 16.27], [8.84, 3.5, 16.2], [5.69, 3.51, 16.24], [0.92, 1.37, 16.92], [10.38, 1.36, 16.86], [4.12, 1.37, 16.99], [7.27, 1.37, 16.91], [11.95, 6.32, 17.6], [2.52, 6.3, 17.67], [8.81, 6.33, 17.58], [5.68, 6.32, 17.65], [0.92, 4.2, 18.32], [10.37, 4.2, 18.3], [4.09, 4.2, 18.34], [7.24, 4.21, 18.32], [11.92, 2.09, 18.98], [2.48, 2.09, 19.04], [8.78, 2.09, 18.99], [5.65, 2.1, 19.03], [0.89, -0.02, 19.7], [10.33, 7.03, 19.68], [4.06, -0.02, 19.74], [7.19, 7.03, 19.73], [11.9, 4.92, 20.39], [2.46, 4.92, 20.42], [8.75, 4.92, 20.4], [5.61, 4.92, 20.44], [0.86, 2.82, 21.06], [10.31, 2.82, 21.07], [4.02, 2.82, 21.11], [7.16, 2.82, 21.12], [11.87, 0.68, 21.77], [2.43, 0.68, 21.8], [8.71, 0.68, 21.8], [5.58, 0.68, 21.83], [0.84, 5.64, 22.49], [10.28, 5.64, 22.5], [3.99, 5.65, 22.54], [7.14, 5.66, 22.56], [11.86, 3.51, 23.13], [2.37, 3.52, 23.16], [8.71, 3.52, 23.17], [5.54, 3.51, 23.2], [0.8, 1.37, 23.74], [10.28, 1.38, 23.76], [3.91, 1.39, 23.85], [7.13, 1.41, 23.93], [12.07, 5.14, 13.34]]}, "notes_on_the_results": {"doubts": ["For Sb in place of Mo, with one Mo vacancy, at the boundary: in this narrow cell it can travel through its periodic image, by a closed row of displaced atoms or by leaving a part of itself behind, which is no lone defect's route. Such forms, and the hops whose proposed paths do so, were set aside. ", "For Sb as an interstitial, or on a site beside an interstitial Mo atom, at the boundary: in this narrow cell it can travel through its periodic image, by a closed row of displaced atoms or by leaving a part of itself behind, which is no lone defect's route. Such forms, and the hops whose proposed paths do so, were set aside. ", "For Sb as an interstitial, or on a site beside an interstitial Mo atom, at the boundary: at its highest point along [001] the two sides have sheared by 0.4 Å, which one defect couldn't do to a wide boundary, so that barrier may depend on the cell's width.", "For Sb as an interstitial, or on a site beside an interstitial Mo atom, at the boundary: its highest hop along [1-20] moves 4 atoms at once, by 8.9 Å in all, in a cell only 7.0 Å wide, so its barrier may depend on that width."]}, "run_times": ["search for forms and paths on the learned potential PET-MAD, 50 runs (127 to 147 atoms): 2 to 2,853 s each on 8 vCPUs (AMD EPYC, AMD EPYC 9755, Intel Xeon).", "search for forms and paths on the learned potential PET-MAD, 4 runs (145 to 147 atoms): 1,265 to 9,542 s each on 16 vCPUs (AMD EPYC, AMD EPYC 9755).", "force constants on the learned potential PET-MAD, from which DFT's optimiser starts, 48 runs (145 to 147 atoms): 43 to 437 s each on 8 vCPUs (AMD EPYC, AMD EPYC 9755, Intel Xeon).", "r²SCAN relaxations of forms, paths and saddles in the DFT code, 58 runs (145 to 147 atoms): 12 to 296 s each on one H100.", "r²SCAN single point, with a search for lower electronic states, in the DFT code, 40 runs (127 to 147 atoms): 34 to 58 s each on one H100.", "PBEsol stresses of the perfect crystal, for its lattice, in the DFT code (1 atoms): 5 s on 16 vCPUs (AMD EPYC).", "PBEsol single point, with a search for lower electronic states, in the DFT code, 15 runs (127 to 147 atoms): 22 to 35 s each on one H100.", "RPBE stresses of the perfect crystal, for its lattice, in the DFT code (1 atoms): 4 s on 16 vCPUs (AMD EPYC).", "RPBE single point, with a search for lower electronic states, in the DFT code, 14 runs (127 to 147 atoms): 16 to 30 s each on one H100.", "RPBE single point, with a search for lower electronic states, in the DFT code, 2 runs (128 to 145 atoms): 108 to 582 s each on 16 vCPUs (AMD EPYC, AMD EPYC 9755).", "r²SCAN single point, with a search for lower electronic states, in the DFT code (146 atoms): 46 s on one H200.", "PBEsol single point, with a search for lower electronic states, in the DFT code (146 atoms): 21 s on one H200.", "RPBE single point, with a search for lower electronic states, in the DFT code (146 atoms): 22 s on one H200.", "r²SCAN relaxations of forms, paths and saddles in the DFT code, 7 runs (127 to 128 atoms): 372 to 1,111 s each on 8 vCPUs (AMD EPYC 9755).", "r²SCAN single point, with a search for lower electronic states, in the DFT code (128 atoms): 265 s on 16 vCPUs (AMD EPYC).", "PBEsol single point, with a search for lower electronic states, in the DFT code (128 atoms): 143 s on 16 vCPUs (AMD EPYC)."]}